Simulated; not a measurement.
{"formula": "Si2ON2", "space_group": "Cmc2_1", "property": "a dopant's or impurity's charge states, levels and formation energy", "of": {"defect": "Er on Si's site"}, "series": ["Guests on Si's site in Si2ON2 (Cmc2_1)", "Er on Si's site in different crystals"], "results": {"r²SCAN": {"method": {"name": "r²SCAN supercell at one k-point, searched from several starting structures in PBEsol, corrected for its size, and set against HSE06's band edges, with the energies of the states that are stable or nearly so from a larger supercell of 160 atoms, with the 4f electrons of Er held in the core, as many as Er³⁺ has", "program": "VASP 6.6.1 for the supercells and the alignment of the band edges, and our DFT code for the host's permittivities, gap in HSE06 and competing phases, with our own scripts for the search, the relaxations and the size correction", "known_error": "As it's run here, 23 levels of single acceptors were 0.20 eV from measured ones on average, or 48% of their mean depth, and mostly too deep. It gave no value for 1 more, which may be the harder ones. The tests of the method as it's run here weren't blind: the calculation, and our rules for which values count, were refined after results on those cases had been seen, though nothing was fitted to them. With earlier builds and no larger supercell, a blind test missed our pass mark on 15 acceptors, whose depths were 0.20 eV from measured ones on average (75% of the mean depth), and mostly too large. Any level at which the 4f shell of Er gains or loses an electron is missing, and so is any charge that needs one. Localised holes have come out as much as 0.8 eV too deep, which for Zn in Ga₂O₃ was 108% of the measured depth. Formation energies were checked only for 8 interstitial 3d metals in Si, and were 0.43 eV (16%) from measured ones on average, and mostly too low.", "formation_energies": "They are VASP's, all raised by 0.25 eV, which is our DFT code's difference from it on single points at a charge of −1, each with its own elements. That is because VASP's PAW files here are lighter."}, "values": {"host_band_gap_in_HSE06_eV": 6.62, "stable_charges": null, "transition_levels": [{"charges": "+3/+1", "above_valence_band_eV": null, "below_conduction_band_eV": null}, {"charges": "+1/0", "above_valence_band_eV": null, "below_conduction_band_eV": null}, {"charges": "0/-1", "rests_on": "the carrier's orbital in the distorted cell without it, which avoids self-interaction", "above_valence_band_eV": 1.52, "below_conduction_band_eV": 5.09, "kind": "hole localised at the defect"}], "formation_energy_with_fermi_level_at_valence_band_top_eV": {"+3": 4.31, "+2": 5.42, "+1": null, "0": 5.43, "-1": 6.95}, "formation_energy_with_fermi_level_in_mid_gap_eV": 3.64, "growth_for_these_energies": {"favours_the_defect": "most", "chemical_potentials_from_elements_at_0_K_eV": {"Er": -4.05, "Si": -1.6}, "in_equilibrium_with": ["N₂ gas at 1000 K and 1 bar", "solid Si₃N₄ from the Materials Project", "solid Er₂SiO₅ from the Materials Project"]}, "unpaired_electrons_outside_4f_shells": {"+3": 0, "0": 1, "-1": 0}, "capture_of_a_carrier": {"charge_before": 0, "captures": "electron", "zero_phonon_line_eV": 5.09, "relaxation_energy_eV": 1.2, "mean_phonon_energy_meV": 75, "huang_rhys_factor": null, "classical_barrier_to_nonradiative_capture_eV": 3.16, "emission_peak_if_radiative_eV": 3.89, "emission_width_at_300_K_eV": 0.75}}, "bader_charges": {"method": "Bader's partition of r²SCAN's density in our DFT code, on VASP's structures and spins, in units of e. They are usually much smaller than formal charges.", "by_the_cell's_charge": {"+3": {"guest": 2.13, "atom_that_it_replaces": 3.26, "nearest_neighbours": [{"element": "O", "count": 2, "mean_charge": -1.6, "in_the_perfect_crystal": -1.7}, {"element": "N", "count": 2, "mean_charge": -2.31, "in_the_perfect_crystal": -2.41}]}, "−1": {"guest": 2.04, "atom_that_it_replaces": 3.26, "nearest_neighbours": [{"element": "O", "count": 1, "mean_charge": -1.57, "in_the_perfect_crystal": -1.7}, {"element": "N", "count": 3, "mean_charge": -2.29, "in_the_perfect_crystal": -2.41}]}}}, "second_code": {"method": "Our DFT code repeated the stable states in r²SCAN as single points on VASP's structures and spins, with its own PAW files and its own energies of the elements. It then searched each for a lower electronic state, with the spin free and the atoms held. The structures, the band edges, any change in a larger supercell and any hydrogen-like estimate are taken from the first calculation, so those aren't checked. For a localised carrier only the closed shell at its structure was repeated, since its energy is taken from that.", "levels_above_valence_band": {"(0/−1)": {"VASP_eV": 1.52, "dft_eV": 1.51, "difference_as_percent_of_the_gap": -0.2}}, "formation_energy_from_the_elements_in_mid_gap": {"VASP_eV": 0.95, "dft_eV": 1.2, "difference_as_percent": 26.0}, "search_by_charge": {"+3": "It found no state more than 0.05 eV lower.", "−1": "It found no state more than 0.05 eV lower."}}}, "HSE06": {"method": {"name": "HSE06 supercell at one k-point, with the atoms relaxed from where r²SCAN left them after a search in PBEsol, and also from where the other hybrid did, and corrected for its size, with r²SCAN's changes of energy in a larger supercell of 160 atoms, with the 4f electrons of Er held in the core, as many as Er³⁺ has", "program": "Our DFT code, after the semilocal runs in VASP 6.6.1, with our own scripts for the search, the relaxations and the size correction", "known_error": "As it's run here, 22 levels of single acceptors were 0.12 eV from measured ones on average, or 29% of their mean depth. It gave no value for 2 more, which may be the harder ones. The tests of the method as it's run here weren't blind: the calculation, and our rules for which values count, were refined after results on those cases had been seen, though nothing was fitted to them. Any level at which the 4f shell of Er gains or loses an electron is missing, and so is any charge that needs one. It usually binds a localised hole less deeply than the study in r²SCAN does."}, "values": {"host_band_gap_eV": 6.6, "stable_charges": [3, 0, -1], "transition_levels": [{"charges": "+3/0", "above_valence_band_eV": 0.61, "below_conduction_band_eV": 5.98}, {"charges": "0/-1", "above_valence_band_eV": 0.94, "below_conduction_band_eV": 5.65}], "capture_of_a_carrier": {"charge_before": 0, "captures": "electron", "zero_phonon_line_eV": 5.65, "relaxation_energy_eV": 1.29, "mean_phonon_energy_meV": 78, "huang_rhys_factor": null, "classical_barrier_to_nonradiative_capture_eV": 3.7, "emission_peak_if_radiative_eV": 4.36, "emission_width_at_300_K_eV": 0.78}}}, "DD-RSH-CAM": {"method": {"name": "DD-RSH-CAM supercell at one k-point, with the atoms relaxed from where r²SCAN left them after a search in PBEsol, and corrected for its size, with r²SCAN's changes of energy in a larger supercell of 160 atoms, with the 4f electrons of Er held in the core, as many as Er³⁺ has", "program": "Our DFT code, after the semilocal runs in VASP 6.6.1, with our own scripts for the search, the relaxations and the size correction", "known_error": "As it's run here, 20 levels of single acceptors were 0.53 eV from measured ones on average, or 122% of their mean depth, and mostly too deep. We count that as a miss. It gave no value for 4 more, which may be the harder ones. The tests of the method as it's run here weren't blind: the calculation, and our rules for which values count, were refined after results on those cases had been seen, though nothing was fitted to them. Any level at which the 4f shell of Er gains or loses an electron is missing, and so is any charge that needs one. Localised holes have come out over 1 eV too deep, which for Li in MgO is over 150% of the measured depth."}, "values": {"host_band_gap_eV": 8.13, "stable_charges": [3, 0, -1], "transition_levels": [{"charges": "+3/0", "above_valence_band_eV": 1.48, "below_conduction_band_eV": 6.65}, {"charges": "0/-1", "above_valence_band_eV": 2.09, "below_conduction_band_eV": 6.04}], "capture_of_a_carrier": {"charge_before": 0, "captures": "electron", "zero_phonon_line_eV": 6.04, "relaxation_energy_eV": 1.37, "mean_phonon_energy_meV": 81, "huang_rhys_factor": null, "classical_barrier_to_nonradiative_capture_eV": 3.95, "emission_peak_if_radiative_eV": 4.66, "emission_width_at_300_K_eV": 0.82}}}}, "agreement": "The functionals HSE06 and DD-RSH-CAM agree that this defect can turn positive (a donor level) or negative (an acceptor level), and that it is stable at a charge of +3, 0 and −1. A level counts here however deep it is, and needn't dope the crystal. The defect has no settled list of charges in r²SCAN. Of the levels that can be compared, (0/−1) differs most: r²SCAN, HSE06 and DD-RSH-CAM put it 23%, 14% and 26% of the way up their gaps, and differ by 12% of the gap. Levels that aren't settled in r²SCAN are left out of this comparison, and may differ more. These results aren't independent: the hybrids start from r²SCAN's structures and spins, or from each other's, and try no other charge, and r²SCAN takes HSE06's band edges.", "formation_energy_from_the_elements_in_mid_gap": {"about": "The guest comes from its element at 0 K, and any atom that it replaces returns to its own, so no compound limits their chemical potentials. The Fermi level is in the middle of HSE06's gap, and each method has its own lowest charge there. The elements have r²SCAN's structures and magnetic orders in each method, but for weak moments and moves worth under 0.05 eV, and any change that r²SCAN found in a larger supercell is added in each. Unless it's noted otherwise, the r²SCAN and rev-vdW-DF2 values are VASP's, shifted by our DFT code's difference from it on single points in r²SCAN. The HSE06 value comes from the same code and supercells as its levels, with no dispersion forces. The rev-vdW-DF2 value comes from single points in VASP on r²SCAN's structures and spins, at each charge within 0.5 eV of the lowest in r²SCAN. HSE06's and rev-vdW-DF2's formation energies haven't been checked against measurements. The shift of VASP's values is 0.25 eV upwards. The 4f electrons of Er are held in the core, in the metal too, which may move all these values alike by some tenths of an eV.", "r²SCAN": {"program": "VASP, shifted towards our DFT code", "charge": -1, "energy_eV": 1.2}, "HSE06": {"program": "our DFT code", "charge": -1, "energy_eV": 1.37, "by_charge_with_fermi_level_at_valence_band_top_eV": {"+3": 1.89, "0": 3.72, "−1": 4.67}}, "rev-vdW-DF2": {"program": "VASP, shifted towards our DFT code", "charge": -1, "energy_eV": 1.12}, "agreement": {"on_the_sign": "they agree", "spread_eV": 0.25, "spread_as_percent_of_the_mean_size": 20}}, "explaining_quantities": {"about": "These are for the first supercell, and the charges that came out stable, except those whose energy is only an estimate. Each functional relaxes from the last one's structure, and stops once it's predicted to gain under 8 meV more (16 in r²SCAN, after its first step), so distances may be a few hundredths of an Å off its own minimum, or still the last one's. One k-point can split bonds that should be equal, by as much as 6% for a soft centre in a narrow gap, and so a splitting of that size doesn't show a real distortion. A guest's move off its site may be false too. Orbitals are Kohn–Sham ones at the supercell's one k-point, which misses the band edges, and count from that functional's own valence-band top with no correction for the cell's charge, so they aren't transition levels. The nearest atoms needn't all be bonded.", "host_band_edges_on_r²SCAN's_structure_with_the_mean_potentials_aligned": {"r²SCAN": {"valence_band_top_eV": 0.0, "conduction_band_bottom_eV": 5.63}, "HSE06": {"valence_band_top_eV": -0.72, "conduction_band_bottom_eV": 5.9}}, "host_static_permittivity_in_r²SCAN_principal_values": [5.4, 6.1, 6.5], "r²SCAN": {"moments_and_shares": "within VASP's atomic spheres", "nearest_atoms_of_the_replaced_atom_Å": {"O": [1.62], "N": [1.72, 1.72, 1.73]}, "by_charge": {"+3": {"is_settled": false, "nearest_atoms_Å": {"O": [2.06, 2.4], "N": [2.17, 2.44]}, "guest_off_its_site_Å": 2.47, "largest_move_of_a_host_atom_Å": 1.34, "the_cell's_moment_μB": 0, "highest_filled_orbital": {"eV": 0.22, "percent_on_the_guest": 2}, "lowest_empty_orbital": {"eV": 2.03, "percent_on_the_guest": 0}}, "0": {"is_settled": false, "nearest_atoms_Å": {"O": [2.02], "N": [2.12, 2.12, 2.43]}, "guest_off_its_site_Å": 0.77, "largest_move_of_a_host_atom_Å": 0.77, "percent_of_the_trapped_carrier_on_the_guest": 2}, "-1": {"is_settled": false, "nearest_atoms_Å": {"O": [2.03], "N": [2.11, 2.14, 2.16]}, "guest_off_its_site_Å": 0.35, "largest_move_of_a_host_atom_Å": 0.82, "the_cell's_moment_μB": 0, "highest_filled_orbital": {"eV": 0.21, "percent_on_the_guest": 10}, "lowest_empty_orbital": {"eV": 6.1, "percent_on_the_guest": 13}}}}, "HSE06": {"moments_and_shares": "Hirshfeld's and Voronoi's, in our DFT code", "nearest_atoms_of_the_replaced_atom_Å": {"O": [1.62], "N": [1.72, 1.72, 1.73]}, "by_charge": {"+3": {"nearest_atoms_Å": {"O": [2.06, 2.4], "N": [2.2, 2.45]}, "guest_off_its_site_Å": 2.48, "largest_move_of_a_host_atom_Å": 1.36, "the_cell's_moment_μB": 0, "highest_filled_orbital": {"eV": 0.2, "percent_on_the_guest": 1}, "lowest_empty_orbital": {"eV": 3.34, "percent_on_the_guest": 0}}, "0": {"nearest_atoms_Å": {"O": [2.03], "N": [2.14, 2.14, 2.44]}, "guest_off_its_site_Å": 0.78, "largest_move_of_a_host_atom_Å": 0.79, "the_cell's_moment_μB": 1, "moment_on_the_guest_μB": 0.01, "highest_filled_orbital": {"eV": 0.14, "percent_on_the_guest": 1}, "lowest_empty_orbital": {"eV": 1.89, "percent_on_the_guest": 1}}, "-1": {"nearest_atoms_Å": {"O": [2.03], "N": [2.12, 2.13, 2.16]}, "guest_off_its_site_Å": 0.35, "largest_move_of_a_host_atom_Å": 0.81, "the_cell's_moment_μB": 0, "highest_filled_orbital": {"eV": 0.2, "percent_on_the_guest": 1}, "lowest_empty_orbital": {"eV": 7.05, "percent_on_the_guest": 5}}}}, "DD-RSH-CAM": {"moments_and_shares": "Hirshfeld's and Voronoi's, in our DFT code", "nearest_atoms_of_the_replaced_atom_Å": {"O": [1.61], "N": [1.72, 1.72, 1.73]}, "by_charge": {"+3": {"nearest_atoms_Å": {"O": [2.05, 2.44], "N": [2.2, 2.47]}, "guest_off_its_site_Å": 2.48, "largest_move_of_a_host_atom_Å": 1.42, "the_cell's_moment_μB": 0, "highest_filled_orbital": {"eV": 0.15, "percent_on_the_guest": 1}, "lowest_empty_orbital": {"eV": 5.33, "percent_on_the_guest": 0}}, "0": {"nearest_atoms_Å": {"O": [2.02], "N": [2.13, 2.15, 2.46]}, "guest_off_its_site_Å": 0.78, "largest_move_of_a_host_atom_Å": 0.79, "the_cell's_moment_μB": 1, "moment_on_the_guest_μB": 0.01, "highest_filled_orbital": {"eV": 0.12, "percent_on_the_guest": 1}, "lowest_empty_orbital": {"eV": 4.08, "percent_on_the_guest": 1}}, "-1": {"nearest_atoms_Å": {"O": [2.02], "N": [2.12, 2.13, 2.16]}, "guest_off_its_site_Å": 0.36, "largest_move_of_a_host_atom_Å": 0.82, "the_cell's_moment_μB": 0, "highest_filled_orbital": {"eV": 0.18, "percent_on_the_guest": 1}, "lowest_empty_orbital": {"eV": 8.62, "percent_on_the_guest": 4}}}}}, "structure": {"host": {"relaxed_in": "r²SCAN", "relaxed_by": "our DFT code", "cell": {"a": 8.885, "b": 5.501, "c": 4.856}, "sites": [["Si", "8b", 0.1768, 0.1507, 0], ["O", "4a", 0, 0.2111, 0.0515], ["N", "8b", 0.2182, 0.1241, 0.6551]], "starting_structure": "a measured one from the Crystallography Open Database"}, "defect_in_r²SCAN": {"supercell_vectors_Å": [[8.885, -5.501, 0.0], [-8.885, -5.501, 0.0], [0.0, -5.501, -9.712]], "the_16_nearest_atoms_from_the_guest_by_charge_Å": {"+3, not settled": [["O", -0.34, -0.62, 1.93], ["N", 1.75, -1.27, -0.15], ["O", -0.23, 2.34, -0.47], ["N", -2.1, -1.24, 0.05], ["N", 2.17, 1.41, 0.05], ["O", -0.15, -0.74, -2.67], ["Si", -1.87, -1.11, 1.82], ["Si", 2.78, -0.11, -0.71], ["N", -2.59, 1.44, 0.08], ["O", -0.18, -3.03, -0.46], ["Si", 1.33, 2.71, -0.75], ["Si", -3.08, -0.03, -0.71], ["Si", 1.4, -2.78, -0.77], ["Si", -1.75, -2.78, -0.71], ["N", 2.4, 0.12, -2.39], ["Si", -1.84, 2.76, -0.72]], "0, not settled": [["O", -1.64, 0.01, 1.17], ["N", 1.61, 0.76, 1.16], ["N", 1.15, -0.83, -1.58], ["N", 0.65, -2.09, 1.07], ["N", 1.23, 1.91, -1.28], ["Si", 1.82, 2.22, 0.35], ["Si", 1.88, 0.51, -2.18], ["O", -1.06, -2.26, -1.71], ["Si", -3.02, -0.47, 0.53], ["Si", 0.51, -2.22, -2.16], ["Si", 1.81, 0.56, 2.79], ["N", -3.1, -0.61, -1.2], ["Si", 0.38, -2.16, 2.79], ["O", -1.2, 2.88, -1.81], ["N", 0.84, -0.69, 3.52], ["N", 0.82, 3.42, 1.11]], "-1, not settled": [["O", -1.83, 0.65, 0.59], ["N", 0.76, -0.45, -1.91], ["N", 1.61, 1.1, 0.86], ["N", 0.41, -1.96, 0.81], ["N", 1.17, 2.3, -1.62], ["Si", 1.7, 2.55, 0.04], ["Si", 1.64, 0.83, -2.46], ["Si", 0.22, -1.92, 2.46], ["Si", 0.28, -1.92, -2.46], ["Si", 1.7, 0.86, 2.5], ["Si", -3.16, -0.09, 0.14], ["O", -1.3, -2.11, -2.12], ["N", 0.68, -0.39, 3.18], ["Si", 1.44, -3.01, 0.03], ["N", -3.32, -0.34, -1.57], ["N", -3.24, -1.68, 0.84]]}}}, "notes": {"on all the methods": ["Charges from +3 to −1 were calculated, in a supercell of 80 atoms whose images lie 10.4 Å apart. There, at one mean-value k-point, away from Γ, VASP relaxed 66 defect structures with PBEsol, and then, with r²SCAN, the best at each charge that the defect held. A relaxation stops, often at its first step in the second functional, once it is predicted to gain under 4 meV more in the first or 8 meV in the second (16 after its first step), and that gain is counted. One that runs out of steps may have up to 50 meV left. The size correction (after Kumagai and Oba) uses a static permittivity of 5.4 to 6.5 by axis. Of the structures in PBEsol, 16 began from random distortions, at charges of +3 and −1. Where PBEsol left other forms near the best there, the lowest few were relaxed in r²SCAN too. Last, nine in PBEsol began from the best structure of a nearby charge. That stage found no clearly lower state that is counted. Since the first supercell's size can decide between close structures, one more of them, at a charge of −1, was relaxed in r²SCAN in a larger one too. No clearly lower state came of that.", "The 4f electrons of Er are held in the core, so any band edge, level or trapping that they would bring is left out.", "At a charge of +3 it has moved so far that it is really an interstitial beside a vacancy.", "This Er has no valence electron left to give once the defect's charge is −1, so at +3 the further holes are on the host's atoms.", "Only the nearest neighbours are listed, so longer bonds may be left out.", "Every value leaves out spin–orbit coupling, which in r²SCAN hardly changes the host's gap.", "The host was relaxed with its symmetry kept. On a coarser k-mesh that both codes took, VASP's gap with the supercell's PAW files differs from our DFT code's in HSE06 by +0.005 eV (+0.1%), and in DD-RSH-CAM by +0.015 eV (+0.2%).", "DD-RSH-CAM's share of exact exchange comes from the electronic permittivity in r²SCAN, and wasn't made self-consistent. Fitted to the screening in the random-phase approximation on r²SCAN's bands, its inverse range is 1.41 Å⁻¹.", "The search can still miss a lower structure. In 91 settled defects of a random sample, twelve further random starting structures at each charge that they held lowered the least energy at some Fermi level by over 0.1 eV in 11, in r²SCAN's first supercell. The median of those falls was 0.4 eV (17% of the gap), and the largest 1.9 eV. Counting unstable charges too, 27 of 424 states fell by over 0.1 eV. This record's values include no such further random structures.", "To scale any error here, 0.1 eV is 1.5% of this crystal's gap in HSE06. The tests and other runs of ours that the methods' notes cite mostly used earlier builds of the programs."], "on r²SCAN": ["Aligned by the mean electrostatic potential, HSE06's valence-band top lies 0.72 eV below r²SCAN's, and its conduction-band bottom 0.27 eV above r²SCAN's, whose gap is 5.63 eV with the supercell's settings. Unless it is said below, a deep level stays put while those edges move, so its depth changes by that edge's shift.", "With r²SCAN, VASP also relaxed the states that are stable or nearly so in a larger supercell, of 160 atoms whose images lie 13.2 Å apart, and corrected them likewise. That changed their energies by −0.05 eV at +3, −0.04 eV at +2, +0.01 eV at 0 with the hole trapped, −0.02 eV at 0 with the hole trapped in another way and −0.12 eV at −1. The results include those changes, while the structures are the first cell's. Any other charge takes the change of the nearest one that was repeated without a trapped carrier. Counting from the valence-band top, the first cell alone gave (+3/0) unsettled at 0.37 eV; (0/−1) at 1.62 eV. A still larger cell might move (0/−1) and the formation energy by up to as much again, either way.", "The level (+1/0) isn't given: a further electron may well be held like the one before it, but this method can't show how deeply. At the level (0/−1) the hole is localised on a single N (one with 1 Er and 2 Si neighbours). Its energy is taken from the orbital that it empties, in the distorted cell with that orbital filled, since r²SCAN would spread it out, and moves with the valence-band top from r²SCAN to HSE06.", "At a charge of −1, it has 1 O at 2.03 Å and 3 N at 2.11 to 2.16 Å, where Si had 1 O at 1.62 Å and 3 N at 1.72 Å, and lies 0.4 Å off the site, and one O atom has moved 0.8 Å away from the defect's site. At a charge of +3, it has 2 O at 2.06 to 2.40 Å and 2 N at 2.17 to 2.44 Å, where Si had 1 O at 1.62 Å and 3 N at 1.72 Å (of which 2 N are now 3.86 to 4.15 Å away), and lies 2.5 Å off the site, and one N atom has moved 1.3 Å off its site, and two N have formed a bond of 1.25 Å. At a charge of 0 the defect has the localised hole. 75% of its orbital is on one N. The N's 2 bonds to Si, of 1.66 Å, lengthen by 0.08 Å, and its bond to Er, of 2.16 Å, lengthens by 0.28 Å.", "At a charge of 0 the defect can capture an electron from the conduction-band bottom, which frees 5.09 eV. The atoms then move, by 6.7 amu^½ Å in mass-weighted distance, and give 1.20 eV to phonons, so the emission peaks at 3.89 eV. That relaxation includes its change of −0.10 eV from the first supercell to the larger one in r²SCAN, since that cell changed the two charges' energies unequally. Of the first supercell's 1.30 eV, 0.31 eV is the correction for the cell's size, mostly for the ions' polarisation beyond it. The motion and its forces are only those within the cell. By the forces that set off that motion, the phonons' mean energy is 75 meV. That makes the band 0.71 eV wide at half its height in the cold, and 0.75 eV at 300 K. The two states' parabolas cross 3.2 eV up, which is the classical barrier to capture without light. Any error in HSE06's gap passes into these energies. Stiff modes rule the phonons' mean energy, and far softer ones the atoms' motion, so that Huang–Rhys factor can't be trusted. This isn't the light of a transition within Er's own d or f shells, which wasn't calculated. The electron is taken from its band's edge, though by this method it first traps itself in this crystal, by perhaps 0.17 eV, which would lower the zero-phonon line by as much. In our tests of an earlier version of this method in GaN, emission peaks were 0.15 to 0.9 eV too low, or 4 to 26% of its gap.", "These further numbers aren't settled. A state at a charge of +1 isn't counted, since this method can't put a further, loosely held hole on the same footing as the trapped first one. If it is counted, then by r²SCAN's own states, at +3, +2, +1, 0 and −1, without the trapped one, the metastable (+2/+1) lies 0.43 eV above the valence-band top, and (+3/−1) lies 0.66 eV above the valence-band top.", "There is only a bound on the energy at a charge of +1, so the levels on either side aren't settled. By this method a hole also traps itself in the perfect crystal, by 0.26 eV, so no more than the rest of its depth binds it to the defect.", "These numbers aren't settled, and are only for information. The charges that came out stable are +3, 0 and −1. With the Fermi level at the valence-band top, the formation energy came out at 11.78 eV or less at a charge of +1. A bound isn't a run's energy, but that of the next charge with a weakly bound carrier added. Counted from the valence-band top, the runs put the level (+3/0) at 0.37 eV.", "N₂ and O₂ are taken as no richer than at 1000 K and 1 bar, and all else is at 0 K.", "The supercell's shape and volume were held, and the strain around this Er reaches its images, so the formation energies may be too high or too low.", "The size correction reaches 2.2 eV in the first supercell, so the energy at a charge of +3 is less sure. HSE06 often makes so wide a gap too narrow, by a few tenths of an eV or, in the widest, by over 2 eV, so levels may lie further from one edge or both than is given, and one just inside the true gap may be missed. The edges' error also passes into the formation energies of charged states, and of those with a shallow or localised carrier.", "The chemical potentials rest on energies at 0 K in r²SCAN, by our DFT code, of the elements, the host and any competing phases, each relaxed within its symmetry and searched for lower magnetic states in small cells. Those phases were picked from lists of known and predicted crystals by earlier calculations and learned potentials' estimates, so one may have been missed. Unmeasured cells that seem to be only the host with a little of the guest weren't counted.", "In our DFT code's runs too the 4f electrons of Er were held in the core, which can put a potential that is counted from the metal some tenths of an eV off.", "Between the charges +3 and −1 this Er's Bader charge changes by only 0.09 e, so the carriers that make that difference probably lie mostly on the host's atoms."], "on HSE06": ["Our DFT code then relaxed the perfect cell and seven of the defect's structures in HSE06, on the same lattice. The perfect cell's atoms hardly moved. The valence-band top and the gap of 6.60 eV are HSE06's by our DFT code for the crystal's own cell, whose atoms were relaxed likewise, but on a k-mesh and with its symmetry kept. That narrowed the gap by 0.02 eV.", "At each structure's end our DFT code searched for a lower electronic state, with the net spin free. The atoms were held in that search, so it can miss a state that is lower only once they have moved. For the states that count it found none more than 0.03 eV lower.", "At a charge of +2 the defect was also relaxed from the structure and spin that it has in DD-RSH-CAM, which gave the state that counts, whose gain on relaxing is from there.", "With r²SCAN, VASP also relaxed the states that are stable or nearly so in a larger supercell, of 160 atoms whose images lie 13.2 Å apart, and corrected them likewise. That changed their energies by −0.05 eV at +3, −0.04 eV at +2, −0.02 eV at 0 and −0.12 eV at −1. HSE06 wasn't run in that cell, and its energies at those charges are given the same changes. A still larger cell might move a level by up to as much again, either way. Any other charge takes the change of the nearest one that was repeated without a trapped carrier. Where its own hole is spread and not trapped, that state takes the change of the one without it.", "As the Fermi level rises through the gap, the defect's charge goes from +3 to 0, then −1. (+3/0) lies 0.61 eV above the valence-band top and 5.98 eV below the conduction-band bottom. It takes more than one electron at once (negative U), and there the charge +2 lies 0.54 eV higher and +1 lies 0.74 eV higher. (0/−1) lies 0.94 eV above the valence-band top and 5.65 eV below the conduction-band bottom.", "Counting from the valence-band top, the study from r²SCAN's energies, in HSE06's gap of 6.62 eV on r²SCAN's structure, has (+3/0) unsettled at 0.37 eV; (0/−1) at 1.52 eV. That study's energy at a charge of 0 isn't plain r²SCAN's, whose self-interaction tends to spread a carrier. The trapped hole's energy is taken from its orbital, as calculated in the same structure without that carrier.", "At a charge of −1, it has 1 O at 2.03 Å and 3 N at 2.12 to 2.16 Å, where Si had 1 O at 1.62 Å and 3 N at 1.72 Å, and lies 0.4 Å off the site, and one O atom has moved 0.8 Å away from the defect's site. At a charge of 0, with one unpaired electron and 73% of the atoms' spin on one N, it has 1 O at 2.03 Å and 3 N at 2.14 to 2.44 Å, where Si had 1 O at 1.62 Å and 3 N at 1.72 Å, and lies 0.8 Å off the site, and one O atom has moved 0.8 Å away from the defect's site. At a charge of +3, it has 2 O at 2.06 to 2.40 Å and 2 N at 2.20 to 2.45 Å, where Si had 1 O at 1.62 Å and 3 N at 1.72 Å (of which 2 N are now 3.88 to 4.17 Å away), and lies 2.5 Å off the site, and one N atom has moved 1.4 Å off its site, and two N have formed a bond of 1.24 Å.", "The defect's own relaxation in HSE06 gained 0.02 eV at +3, 0.14 eV at +2, 0.15 eV at +1, 0.02 eV at 0 and 0.01 eV at −1. With self-interaction taken out, the study in r²SCAN traps a hole 1.52 eV from the valence-band top, at a charge of 0. Methods can differ by half an eV or more on such a carrier, even on one structure.", "At a charge of 0 the defect can capture an electron from the conduction-band bottom, which frees 5.65 eV. The atoms then move, by 6.8 amu^½ Å in mass-weighted distance, and give 1.29 eV to phonons, so the emission peaks at 4.36 eV. That relaxation includes its change of −0.10 eV from the first supercell to the larger one in r²SCAN, since that cell changed the two charges' energies unequally. Of the first supercell's 1.39 eV, 0.31 eV is the correction for the cell's size, mostly for the ions' polarisation beyond it. The motion and its forces are only those within the cell. By the forces that set off that motion, the phonons' mean energy is 78 meV. That makes the band 0.75 eV wide at half its height in the cold, and 0.78 eV at 300 K. The two states' parabolas cross 3.7 eV up, which is the classical barrier to capture without light. Any error in HSE06's gap passes into these energies. Stiff modes rule the phonons' mean energy, and far softer ones the atoms' motion, so that Huang–Rhys factor can't be trusted. This isn't the light of a transition within Er's own d or f shells, which wasn't calculated. This hybrid's light, as it's calculated here, wasn't checked against measurement.", "In the study in r²SCAN, the last hole at a charge of +3 is bound hardly more deeply, if at all, than one that traps itself in the perfect crystal, which gains 0.26 eV with its self-interaction avoided. So it may belong or pass to the host, and that charge may not be stable. HSE06 often makes so wide a gap too narrow, by a few tenths of an eV or, in the widest, by over 2 eV, so levels may lie further from one edge or both than is given, and one just inside the true gap may be missed.", "The search can miss holes that are trapped on separate anions, and the hybrid was given a further start for them only where its notes say so, on one choice of atoms. So a state with several holes may lie lower than any here, by some tenths of an eV or more, which would move or add levels on the valence band's side."], "on DD-RSH-CAM": ["Our DFT code then relaxed the perfect cell and six of the defect's structures in DD-RSH-CAM, on the same lattice. The perfect cell's atoms moved by up to 0.09 Å, which gained 0.27 eV, and the defect's structures were given the same moves beforehand. The valence-band top and the gap of 8.13 eV are DD-RSH-CAM's by our DFT code for the crystal's own cell, whose atoms were relaxed likewise, but on a k-mesh and with its symmetry kept. That narrowed the gap by 0.09 eV. DD-RSH-CAM's share of exact exchange falls from 100% at short range to 31% at long range, which is the inverse of the crystal's electronic permittivity, and is half way between at 0.3 Å.", "At each structure's end our DFT code searched for a lower electronic state, with the net spin free. The atoms were held in that search, so it can miss a state that is lower only once they have moved. For the states that count it found none more than 0.03 eV lower.", "With r²SCAN, VASP also relaxed the states that are stable or nearly so in a larger supercell, of 160 atoms whose images lie 13.2 Å apart, and corrected them likewise. That changed their energies by −0.05 eV at +3, −0.04 eV at +2, −0.02 eV at 0 and −0.12 eV at −1. DD-RSH-CAM wasn't run in that cell, and its energies at those charges are given the same changes. A still larger cell might move a level by up to as much again, either way. Any other charge takes the change of the nearest one that was repeated without a trapped carrier. Where its own hole is spread and not trapped, that state takes the change of the one without it.", "As the Fermi level rises through the gap, the defect's charge goes from +3 to 0, then −1. (+3/0) lies 1.48 eV above the valence-band top and 6.65 eV below the conduction-band bottom. It takes more than one electron at once (negative U), and there the charge +2 lies 0.49 eV higher and +1 lies 0.48 eV higher. (0/−1) lies 2.09 eV above the valence-band top and 6.04 eV below the conduction-band bottom.", "Counting from the valence-band top, the study from r²SCAN's energies, in HSE06's gap of 6.6 eV, has (+3/0) unsettled at 0.37 eV; (0/−1) at 1.52 eV. That puts (0/−1) 5.09 eV below HSE06's conduction-band bottom. That study's energy at a charge of 0 isn't plain r²SCAN's, whose self-interaction tends to spread a carrier. The trapped hole's energy is taken from its orbital, as calculated in the same structure without that carrier.", "At a charge of −1, it has 1 O at 2.02 Å and 3 N at 2.12 to 2.16 Å, where Si had 1 O at 1.61 Å and 3 N at 1.72 Å, and lies 0.4 Å off the site, and one O atom has moved 0.8 Å away from the defect's site. At a charge of 0, with one unpaired electron and 77% of the atoms' spin on one N, it has 1 O at 2.02 Å and 3 N at 2.13 to 2.46 Å, where Si had 1 O at 1.61 Å and 3 N at 1.72 Å, and lies 0.8 Å off the site, and one O atom has moved 0.8 Å away from the defect's site. At a charge of +3, it has 2 O at 2.05 to 2.44 Å and 2 N at 2.20 to 2.47 Å, where Si had 1 O at 1.61 Å and 3 N at 1.72 Å (of which 2 N are now 3.92 to 4.20 Å away), and lies 2.5 Å off the site, and one N atom has moved 1.4 Å off its site, and two N have formed a bond of 1.23 Å.", "The defect's own relaxation in DD-RSH-CAM gained 0.12 eV at +3, 0.61 eV at +2, 0.45 eV at +1, 0.07 eV at 0 and 0.05 eV at −1. With self-interaction taken out, the study in r²SCAN traps a hole 1.52 eV from the valence-band top, at a charge of 0. Methods can differ by half an eV or more on such a carrier, even on one structure.", "At a charge of 0 the defect can capture an electron from the conduction-band bottom, which frees 6.04 eV. The atoms then move, by 6.5 amu^½ Å in mass-weighted distance, and give 1.37 eV to phonons, so the emission peaks at 4.66 eV. That relaxation includes its change of −0.10 eV from the first supercell to the larger one in r²SCAN, since that cell changed the two charges' energies unequally. Of the first supercell's 1.47 eV, 0.31 eV is the correction for the cell's size, mostly for the ions' polarisation beyond it. The motion and its forces are only those within the cell. By the forces that set off that motion, the phonons' mean energy is 81 meV. That makes the band 0.79 eV wide at half its height in the cold, and 0.82 eV at 300 K. The two states' parabolas cross 4.0 eV up, which is the classical barrier to capture without light. Any error in DD-RSH-CAM's gap passes into these energies. Stiff modes rule the phonons' mean energy, and far softer ones the atoms' motion, so that Huang–Rhys factor can't be trusted. This isn't the light of a transition within Er's own d or f shells, which wasn't calculated. This hybrid's light, as it's calculated here, wasn't checked against measurement.", "In the study in r²SCAN, the last hole at a charge of +3 is bound hardly more deeply, if at all, than one that traps itself in the perfect crystal, which gains 0.26 eV with its self-interaction avoided. So it may belong or pass to the host, and that charge may not be stable. In our tests on oxides of Zn, Cd or main-group metals, DD-RSH-CAM's gap was usually wider than the measured one, in nine of them by 0.7 eV on average. So this gap may be too wide, and levels may lie nearer one edge or both than is given.", "The search can miss holes that are trapped on separate anions, and the hybrid was given a further start for them only where its notes say so, on one choice of atoms. So a state with several holes may lie lower than any here, by some tenths of an eV or more, which would move or add levels on the valence band's side."]}, "run_times": ["HSE06 single point, with a search for lower states, in our DFT code, 2 runs (80 atoms): 76 to 199 s each on 8 vCPUs (AMD EPYC).", "HSE06 relaxation, with a search for lower states, in our DFT code, 8 runs (80 atoms): 94 to 1,415 s each on 8 vCPUs (AMD EPYC, Intel Xeon).", "HSE06 band edges of the host in our DFT code (10 atoms): 11 s on 16 vCPUs (AMD EPYC).", "HSE06 relaxation of the host's own cell in our DFT code (10 atoms): 100 s on 8 vCPUs (Intel Xeon).", "HSE06 band edges of the host in our DFT code (10 atoms): 27 s on 8 vCPUs (Intel Xeon).", "DD-RSH-CAM single point, with a search for lower states, in our DFT code, 2 runs (80 atoms): 247 to 254 s each on 8 vCPUs (AMD EPYC, Intel Xeon).", "DD-RSH-CAM relaxation, with a search for lower states, in our DFT code, 8 runs (80 atoms): 207 to 2,423 s each on 8 vCPUs (AMD EPYC).", "DD-RSH-CAM band edges of the host in our DFT code (10 atoms): 16 s on 16 vCPUs (AMD EPYC).", "DD-RSH-CAM relaxation of the host's own cell in our DFT code (10 atoms): 52 s on 8 vCPUs (AMD EPYC).", "DD-RSH-CAM band edges of the host in our DFT code (10 atoms): 79 s on 8 vCPUs (Intel Xeon).", "HSE06 single point of a reference in our DFT code, 2 runs (2 atoms): 11 to 30 s each on 8 vCPUs (AMD EPYC).", "r²SCAN single point, with a search for lower states, in our DFT code, 4 runs (80 atoms): 34 to 70 s each on 8 vCPUs (AMD EPYC, Intel Xeon).", "r²SCAN single point of a reference in our DFT code, 2 runs (2 atoms): 3 to 5 s each on 8 vCPUs (AMD EPYC)."]}